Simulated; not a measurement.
{"formula": "CaErO(BO3)", "space_group": "Pnma", "property": "refractive index and optical absorption", "method": {"name": "r²SCAN by independent particles, moved to HSE06's gap, without excitons, local fields, phonons or spin–orbit coupling", "program": "our DFT code", "known_error": "We have no test with 4f electrons held in the core, and in our tests on 54 other crystals with direct gaps over 1.2 eV, it missed the refractive index measured below the gap by 3% on average."}, "notes": ["The 4f electrons of Er are held in the core, so every transition from or to them is missing, and the real crystal can absorb light below these onsets.", "The onsets share the error of HSE06's gap. In our tests on 19 crystals other than halides to which it gave over 6 eV, HSE06 missed the measured gap, mostly an edge of absorption, by 0.65 eV on average, and was usually too narrow.", "The remaining notes are on the crystal's structure and ground state.", "Er is calculated as trivalent, with its 4f electrons held in the core, so their moment and levels are left out. Its PAW file is pslibrary's, regenerated with an added f projector that was set by agreement with VASP.", "The gap in r²SCAN is usually too narrow, but the 4f levels that are left out, above all Pr's and Tb's, can really lie inside a wide gap, and make the real one narrower still."], "structure": {"cell": {"a": 10.42, "b": 3.541, "c": 9.496}, "sites": [["Ca", "4c", 0.0842, 0.25, 0.1662], ["Er", "4c", 0.1105, 0.25, 0.5882], ["B", "4c", 0.2018, 0.25, 0.8678], ["O", "4c", 0.0076, 0.25, 0.385], ["O", "4c", 0.069, 0.25, 0.8534], ["O", "4c", 0.256, 0.25, 0.9999], ["O", "4c", 0.2754, 0.25, 0.7464]], "relaxed_in": "r²SCAN", "starting_structure": "a guess, made by putting other elements into another crystal's structure, and relaxing or resizing it with learned potentials"}, "values": {"refractive_index_at_long_wavelengths": 1.74, "electronic_permittivity": 3.04, "refractive_index_at_589_nm": 1.76, "refractive_index_at_589_nm_by_polarisation": {"along a": 1.76, "along b": 1.74, "along c": 1.78}, "birefringence_at_long_wavelengths": 0.031, "birefringence_at_589_nm": 0.033, "abbe_number": 60, "onset_of_direct_absorption_at_1_per_μm_eV": 6.34, "onset_above_band_gap_eV": 0.26, "onset_of_direct_absorption_at_10_per_μm_eV": 7.81, "direct_absorption_at_589_nm_per_μm": 0, "efficiency_of_an_ideal_solar_cell_0.5_μm_thick_by_direct_absorption_percent": 0.0}, "ground_state": {"method": "r²SCAN", "program": "our DFT code", "energy_above_hull_meV_per_atom": 0, "magnetic_order_without_4f_moments": "none"}, "notes_on_the_results": {"notes": ["Every transition is moved up by 1.12 eV, which makes the least direct gap 6.09 eV, as in HSE06. That is also its band gap.", "The transition across r²SCAN's least direct gap, at Γ, is forbidden or nearly so: its Kane energy 2|p|²/m is under 0.01 eV. The first transition at that point whose mean Kane energy is 1 eV or more lies 1.83 eV higher.", "Some polarisation reaches 1 per μm at 6.20 eV, and at 6.76 eV all of them do, a spread of 0.57 eV. By axis, it is first reached at 6.53 eV along a, 6.76 eV along b and 6.20 eV along c.", "Up to 13 eV, the mean ε₂, smoothed by 0.1 eV, has a peak of 4.9 at 10.2 eV."]}, "run_times": {"this_property": ["Our DFT code, HSE06 single point with band energies (28 atoms, 24 k-points, bands at 4 k-points): 1.8 min on 16 vCPUs (AMD EPYC).", "Our DFT code, r²SCAN single point with independent-particle optics (28 atoms, 60 k-points, 30-point k-mesh for the optics, 214 bands, k·p interpolation between the k-points): 4.6 min on 4 vCPUs (Intel Xeon).", "Our DFT code, r²SCAN single point with independent-particle optics (28 atoms, 60 k-points, 1 k-point for the optics, 91 empty bands): 1.8 min on 4 vCPUs (Intel Xeon).", "Together these used 55 vCPU-minutes."]}}